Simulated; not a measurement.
{"formula": "WSi2", "space_group": "I4/mmm", "property": "vacancy", "of": {"defect": "Si vacancy", "charge": 0}, "method": {"name": "r²SCAN supercell, relaxed in a fixed cell", "program": "dft", "known_error": "In 25 pure metals the vacancy's energy was 0.3 eV from the measured one on average and up to 1.1 eV off; no alloy or metallic compound was checked, and of magnetic compounds only two oxides, whose O vacancies were 0.3 and 0.9 eV too high."}, "notes": ["The values leave out spin–orbit coupling."], "caution": "The crystal's structure or ground state is in some doubt; see the notes after the results.", "values": {"formation_energy_with_its_atom_put_in_its_element_eV": null, "element_as": null, "change_of_net_moment_muB": null}, "structure": {"cell": {"a": 3.212, "c": 7.803}, "sites": [["W", "2a", 0, 0, 0], ["Si", "4e", 0, 0, 0.3349]], "relaxed_in": "r²SCAN", "starting_structure": "a measured one from the Crystallography Open Database"}, "ground_state": {"method": "r²SCAN", "program": "dft", "energy_above_hull_meV_per_atom": 0, "magnetic_order": "none"}, "notes_on_the_results": {"notes": ["Its energy isn't settled. The electrons or holes that it frees crowd the bands of so small a supercell, which can make its energy far too high. In a supercell of 60 atoms that repeats every 10.2 Å, the calculation gave 2.37 eV for the vacancy, against Si (space group Fd-3m). A lone vacancy's energy in this crystal may be very different, so nothing here counts as a value. A learned potential (PET-OMat) gave DFT its first guess.", "The remaining notes are on the crystal's structure and ground state.", "Learned potentials relaxed some other structures of this formula and put them higher, and DFT didn't calculate them, so one may still be lower."]}, "run_times": {"this_property": ["The learned potential PET-OMat, relaxations of a supercell with a vacancy (59 atoms, 1 defect position): 19 s on 16 vCPUs (Intel Xeon).", "r²SCAN relaxation in a fixed cell, 2 runs (3×3×3 k-mesh): 42 s (60 atoms, 4 steps) and 1.9 min (59 atoms, 5 steps) on 16 vCPUs.", "r²SCAN single point, 5 runs: from 18 s (3 atoms, 4,000 k-points) to 2.3 min (59 atoms, 3×3×3 k-mesh, spin-polarised) on 16 vCPUs, summing to 5.9 min.", "r²SCAN single point (3 atoms, 540 k-points): 1 s on 4 vCPUs (AMD EPYC).", "Together these used 2.4 vCPU-hours.", "Its runs, timed or not, include those on the perfect crystal, but not any shared ones behind its element's energy."]}}